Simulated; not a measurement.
{"formula": "CsTlAgBr3", "space_group": "P2_1/m", "property": "orbital make-up of the electronic states", "method": {"name": "r²SCAN+rVV10, with Löwdin's projections of the states", "program": "our DFT code", "known_error": "In our tests on 61 crystals, our DFT code and VASP agreed within 0.05 eV on a centre and 1 point on a share nine times in ten, but another choice of orbitals often changes a share by 10 to 60% of itself, and typically moves a centre by 0.1 eV, or by 0.3 for an early metal's d and 0.7 for a metal's p."}, "notes": ["Our DFT code projects the states on free atoms' orbitals, made orthogonal by Löwdin's method, and our own script averages over energy, so counts and shares are approximate.", "A shell's centre is the mean energy of the middle 80% of its filled states, over all its element's atoms, and its marks are the means around their 10% and 90% points. Its count includes its share of the bonds, so a formally empty shell has one too.", "Energies are from the valence-band top, and states are counted down to −12 eV, or −17 for Cs 5p, Tl 6s, Tl 6p and Br 4p. A shell may have gaps between its marks, so its centre is a mean and needn't be a level. Weight in a distant band can pull a mark far out, and the centre too.", "The shares of the highest filled and the lowest empty state are means over any states that are degenerate with them. Those within 0.3 eV can differ, since a flatter band nearby can outweigh that state.", "The empty d shell of Cs isn't projected on, so the other atoms' shares take in part of that weight.", "These states are calculated without spin–orbit coupling, which would split Br 4p, Cs 5p and Tl 6p.", "The remaining notes are on the crystal's structure and ground state.", "r²SCAN+rVV10 puts Cu's and Ag's filled d levels too high, so such a compound's gap is typically 1 to 2 eV too narrow, and can close."], "caution": "Some of these results are doubtful; see the notes after them.", "structure": {"cell": {"a": 10.205, "b": 4.443, "c": 9.931, "beta": 92.05}, "sites": [["Cs", "2e", 0.1223, 0.25, 0.2057], ["Tl", "2e", 0.6411, 0.25, 0.1894], ["Ag", "2e", 0.5718, 0.25, 0.5921], ["Br", "2e", 0.1407, 0.25, 0.8571], ["Br", "2e", 0.3115, 0.25, 0.5161], ["Br", "2e", 0.6099, 0.25, 0.8579]], "relaxed_in": "r²SCAN+rVV10", "starting_structure": "a calculated one from the Alexandria database"}, "values": {"filled_shells": {"Cs 5p": {"electrons_per_atom": 6.0, "centre_eV": -7.12, "lower_mark_eV": -7.3, "upper_mark_eV": -7.0}, "Tl 6s": {"electrons_per_atom": 2.0, "centre_eV": -3.36, "lower_mark_eV": -4.5, "upper_mark_eV": -0.2}, "Tl 6p": {"electrons_per_atom": 0.8, "centre_eV": null, "lower_mark_eV": null, "upper_mark_eV": -0.9}, "Ag 4d": {"electrons_per_atom": 9.9, "centre_eV": -2.35, "lower_mark_eV": -3.5, "upper_mark_eV": -0.7}, "Br 4p": {"electrons_per_atom": 5.6, "centre_eV": -1.54, "lower_mark_eV": -3.6, "upper_mark_eV": -0.4}}, "shares_within_0.3_eV_of_the_valence_band_top_percent": {"Br 4p": 69, "Tl 6s": 17, "Ag 4d": 11, "Tl 6p": 1, "the rest": 2}, "shares_within_0.3_eV_of_the_conduction_band_bottom_percent": {"Tl 6p": 25, "Br 4p": 20, "Tl 6s": 2, "the rest": 52}, "shares_of_the_highest_filled_state_percent": {"Br 4p": 70, "Tl 6s": 16, "Ag 4d": 11, "Tl 6p": 1, "the rest": 2}, "shares_of_the_lowest_empty_state_percent": {"Tl 6p": 24, "Br 4p": 20, "Tl 6s": 2, "the rest": 54}}, "ground_state": {"method": "r²SCAN+rVV10", "program": "our DFT code", "energy_above_hull_meV_per_atom": 63, "magnetic_order": "none"}, "notes_on_the_results": {"notes": ["Part of Tl 6p lies far down, among the s bands, which pull its lower mark down to −13.7 eV, and can pull its centre too, which comes out at −3.66 eV, so neither is given as a value.", "The highest energy at which Cs 5p holds most of the states is −6.91 eV, and the next band begins 2.30 eV above that.", "The rest of the states lies in shells that aren't named, such as most elements' outer s, or in no orbital, as between the atoms. At the conduction-band bottom it is so large that the named shells are a poor description. Most metals' empty p shells aren't projected on, so their neighbours' counts and shares take in part of that weight."]}, "run_times": {"this_property": ["Our DFT code, r²SCAN+rVV10 single point with density of states (12 atoms, 54 k-points, 468-point k-mesh for the density of states): 39 s on 16 vCPUs (Intel Xeon)."]}}